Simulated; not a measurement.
{"material": "amorphous Hf₇₈Mg₂₂ oxide", "nominal_atomic_percent": {"Hf": 28.06, "Mg": 7.91, "O": 64.03}, "how_its_cells_were_made": "The learned potential PET-MAD-S 1.6 cooled 6 melts of about 100 atoms (starting temperature 4200 to 4400 K) at 93 to 280 K/ps, with its pressure corrected to DFT's, to 45% of their starting temperature, and then to 300 K in a few ps. VASP, in r²SCAN+rVV10 without spin, then relaxed each glass's atoms and volume at 0 K. Springs kept the hot anions from pairing. So fast a quench leaves more disorder than a real glass has, and the composition may really crystallise or unmix.", "cell": "Number 3 of 6. One cell's values scatter about the glass's.", "atoms_in_the_cell": {"Hf": 28, "Mg": 8, "O": 64}, "structure": {"method": "A learned potential's quench, last relaxed in r²SCAN+rVV10 by our DFT code.", "cubic_cell_side_angstrom": 10.674, "positions_angstrom": {"Hf": [[1.55, 4.38, 0.07], [7.57, 8.83, 8.23], [4.26, 6.99, 2.05], [5.16, 3.3, 0.03], [3.61, 4.59, 8.09], [9.55, 0.27, 10.44], [3.42, 9.77, 4.79], [7.02, 7.72, 4.55], [0.76, 9.39, 7.4], [4.72, 10.54, 1.88], [6.35, 3.48, 5.11], [6.64, 5.41, 7.7], [1.57, 7.11, 4.44], [0.49, 2.36, 2.57], [9.74, 6.76, 7.32], [8.87, 3.54, 0.18], [2.08, 0.23, 10.67], [4.39, 8.08, 7.19], [6.35, 0.19, 5.52], [9.71, 3.24, 7.94], [8.27, 0.37, 2.7], [10.09, 6.13, 2.21], [1.75, 7.51, 9.97], [3.59, 2.47, 2.98], [9.69, 1.39, 5.36], [4.72, 0.08, 8.83], [1.2, 3.92, 5.51], [6.89, 5.44, 1.96]], "Mg": [[0.57, 9.55, 2.41], [9.06, 4.91, 4.86], [7.09, 1.86, 8.09], [2.18, 1.47, 7.19], [4.13, 5.56, 4.75], [5.15, 7.32, 10.02], [7.74, 8.51, 1.14], [9.75, 8.72, 5.01]], "O": [[4.62, 10.12, 6.78], [8.18, 9.47, 9.97], [4.91, 4.99, 1.27], [6.33, 7.48, 6.56], [5.81, 2.0, 6.34], [10.64, 7.8, 3.17], [5.59, 9.19, 4.69], [0.49, 1.25, 0.73], [5.56, 8.84, 8.89], [0.41, 2.25, 6.68], [7.65, 4.55, 6.23], [7.98, 6.8, 8.43], [2.67, 8.55, 8.37], [8.74, 6.91, 5.43], [4.71, 6.41, 8.35], [2.23, 3.33, 1.71], [2.66, 0.67, 1.96], [1.91, 2.53, 4.14], [2.92, 0.91, 8.9], [9.35, 9.76, 1.54], [6.99, 3.71, 0.73], [4.46, 0.75, 3.95], [5.77, 1.56, 9.5], [1.36, 9.14, 0.53], [0.85, 6.23, 0.75], [9.25, 8.78, 7.22], [5.54, 4.09, 8.81], [0.09, 3.62, 9.65], [5.66, 6.48, 3.6], [3.44, 7.8, 5.47], [2.89, 6.2, 3.19], [3.5, 7.24, 0.25], [6.19, 7.27, 0.96], [10.42, 3.95, 1.57], [8.66, 5.55, 0.84], [0.18, 7.63, 8.73], [8.82, 1.83, 9.4], [4.1, 10.17, 0.02], [0.24, 5.44, 4.0], [2.68, 3.3, 6.91], [1.79, 9.14, 3.94], [8.13, 7.09, 2.74], [7.56, 1.5, 4.35], [3.26, 3.55, 9.89], [4.92, 1.95, 1.51], [2.35, 5.51, 5.69], [10.34, 4.83, 6.74], [8.05, 9.59, 4.43], [10.26, 0.66, 3.4], [4.05, 8.88, 2.68], [8.21, 4.25, 8.83], [2.11, 5.61, 9.11], [7.55, 4.41, 3.58], [7.09, 10.59, 7.38], [4.7, 3.75, 3.98], [5.13, 4.83, 6.32], [8.73, 1.74, 1.32], [6.68, 10.14, 1.87], [2.19, 10.41, 6.32], [0.38, 10.55, 9.09], [10.13, 3.11, 4.35], [0.56, 7.71, 6.12], [8.51, 2.14, 6.78], [10.41, 10.37, 5.92]]}}, "density": {"method": "The volume that VASP's r²SCAN+rVV10 gave after the learned potential's quench.", "known_error": "It was 4% from the measured density (root mean square) in 45 oxide glasses and dense films.", "g_per_cm3": 8.49}, "thermal_conductivity": {"method": "Calculated by the harmonic theory of Allen and Feldman, in r²SCAN+rVV10 without spin, by our plane-wave PAW DFT code. That relaxed the cell's atoms again at its volume, to 0.003 eV/Å, and found its force constants by perturbation theory, at 500 eV and Γ. They were interpolated to 4×4×4 wavevectors, with the long-ranged forces of the Born charges. A mode's diffusivity sums its couplings to the others by the heat flux, and we gave that sum's delta function a Gaussian's standard deviation of 1.2 meV, which is four spacings of the lower half of the modes. The modes have Bose–Einstein statistics, and the structure is frozen at every temperature. Anharmonicity, the long free paths of sound waves, any electrons' heat and a film's interfaces are left out.", "known_error": "It usually reads low, and it failed its check on films. For about 55 bulk oxide glasses at room temperature, it gave a median 0.8 of the measured value, and 0.65 to 1.1 for eight in ten. About a quarter of those were measured as diffusivities, which we multiplied by our own heat capacities. For 19 oxide and nitride films the median was 0.8 too, but that range was 0.5 to 1.6, and it predicted the changes between one laboratory's films no better than assuming none. In–Zn and In–Ga–Zn oxides read 0.45 to 0.75, and no oxide of Hf or Zr could be checked. Other temperatures are nearly unchecked, and the cold values can be much lower still, as Si₃N₄'s was at 100 K.", "at_300_k_w_per_m_k": 0.858, "along_x_y_and_z_at_300_k_w_per_m_k": [0.881, 0.836, 0.858], "by_temperature_w_per_m_k": {"100 K": 0.402, "150 K": 0.569, "200 K": 0.697, "250 K": 0.791, "300 K": 0.858, "400 K": 0.942, "500 K": 0.989, "600 K": 1.02}}, "dielectric_response": {"method": "Perturbation theory in r²SCAN+rVV10 by our DFT code, on a shifted 2×2×2 mesh, with the ions' part from the harmonic modes at Γ. One soft mode can dominate that part in a cell.", "known_error": "These weren't themselves checked against measurements. In 356 oxide cells both constants were a median 2% above those of a method in VASP, whose static constant erred by about 25% against measured oxides. That one was 1.6 to 1.8 times too high for five of nine films with much La or Zr, and only 0.4 to 0.6 of the four highest measured constants, those of Nb₂O₅, SrTa₂O₆, LaLuO₃ and a bismuth borate.", "electronic_dielectric_constant": 4.13, "static_dielectric_constant": 18.0, "mean_born_charges_e": {"Hf": 4.92, "Mg": 2.17, "O": -2.42}}, "notes_on_the_results": {"remarks": ["2 of the 6 melts showed Bragg peaks at first, and ended amorphous only when cooled again, faster."]}, "run_times": ["r²SCAN+rVV10 relaxation, perturbation theory with a field and Allen–Feldman sums in our DFT code (100 atoms): 727 s on 16 vCPUs (AMD EPYC)."]}